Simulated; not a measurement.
{"material": "Al(001) on Ti-ended TiB₂(0001) (aluminium diboride structure)", "family": "metal films on borides", "design": {"metal": "Al(001)", "substrate": "TiB2(0001):Ti"}, "interface": "Al(001) on Ti-ended TiB₂(0001) (aluminium diboride structure)", "metal_structure": "fcc", "model": "A clean film on a clean face, at 0 K. It is strained to a common cell with at least six of its atoms to a layer, and never to a smaller one or a multiple of that, even where the two lattices match, so it usually meets the face at many different sites. The work of adhesion is the work to part them, or twice the metal's surface energy if that is less. The contact angle follows from it by the Young–Dupré equation.", "method": "r²SCAN+rVV10 with PAW at 450 eV, in the DFT code. The learned potential PET-MAD searched for the face's reconstruction and the film's placing, and DFT relaxed the lowest that it found, with the ceramic's lower half held and the film's outer layers rigid. There is no dipole correction. Each material's crystal and surface energy, and an insulator's band edges, were calculated once beforehand, and aren't among this design's timed runs.", "check_against_measurements": {"summary": "The work of adhesion was compared with published wetting, mostly read at second hand (Samsonov 1973, Passerone 2006 and 2007, and others). Nearly all is of liquid drops, whose works were divided by 0.78, the median ratio of the liquids' measured tensions to the calculated surface energies. On 18 pairs, changes were 1.21 J/m² off, against 1.36 for predicting none. All 18 were calculated to wet fully, though 13 were measured at over 90°, perhaps on oxidised faces. Each value is then twice the metal's surface energy, whatever the substrate. With one disputed pair, Cu on TiB₂, the method is no better than predicting no change. The height is unchecked. Those pairs are all on TiB₂, ZrB₂ and HfB₂, so the other borides are unchecked, as are films of Sb, Bi and compounds.", "properties": {"work of adhesion": {"bar": "missed, with an error in a change of 1.21 J/m² where at most 0.45 was allowed, and 55% of signs right where 80% were needed", "least_change_taken_as_resolved": "1.3 J/m²"}}}, "caution": "Some of these results are doubtful; see the notes after them.", "work_of_adhesion_J_per_m2": 2.39, "work_to_part_J_per_m2": 4.26, "work_to_part_before_sides_relax_J_per_m2": 4.59, "work_to_part_by_PET_MAD_J_per_m2": 4.05, "given_back_as_sides_relax_J_per_m2": {"film": 0.33, "ceramic": 0.01}, "contact_angle_degrees": 0, "metal_surface_energy_J_per_m2": 1.2, "ceramic_surface_energy_mean_of_both_faces_J_per_m2": 4.68, "first_layer_above_highest_ceramic_atom_angstrom": 2.17, "first_layer_to_nearest_ceramic_atom": {"Al–Ti": {"least_angstrom": 2.73, "mean_angstrom": 2.76, "film_atoms": 12, "film_atoms_near_the_least": 12, "near_means_within_angstrom": 0.35}, "Al–B": {"least_angstrom": 3.69, "mean_angstrom": 3.75, "film_atoms": 12, "film_atoms_near_the_least": 12, "near_means_within_angstrom": 0.35}}, "in_the_top_angstrom_of_a_cell_of_the_bare_face": "1 Ti", "area_angstrom2": 94.9, "film_principal_strains": [0.0318, -0.0364], "angle_as_laid_between_film_shortest_in_plane_bond_and_face_shortest_repeat_degrees": 13.9, "k_mesh": [3, 3, 1], "structure_relaxed_by_PET_MAD": {"cell_angstrom": [[-4.534, 7.853, 0.0], [-7.556, -7.853, 0.0], [0.0, 0.0, 27.473]], "elements": ["Ti", "Ti", "Ti", "Ti", "Ti", "Ti", "Ti", "Ti", "Ti", "Ti", "Ti", "Ti", "B", "B", "B", "B", "B", "B", "B", "B", "B", "B", "B", "B", "B", "B", "B", "B", "B", "B", "B", "B", "B", "B", "B", "B", "Ti", "Ti", "Ti", "Ti", "Ti", "Ti", "Ti", "Ti", "Ti", "Ti", "Ti", "Ti", "B", "B", "B", "B", "B", "B", "B", "B", "B", "B", "B", "B", "B", "B", "B", "B", "B", "B", "B", "B", "B", "B", "B", "B", "Ti", "Ti", "Ti", "Ti", "Ti", "Ti", "Ti", "Ti", "Ti", "Ti", "Ti", "Ti", "B", "B", "B", "B", "B", "B", "B", "B", "B", "B", "B", "B", "B", "B", "B", "B", "B", "B", "B", "B", "B", "B", "B", "B", "Al", "Al", "Al", "Al", "Al", "Al", "Al", "Al", "Al", "Al", "Al", "Al", "Al", "Al", "Al", "Al", "Al", "Al", "Al", "Al", "Al", "Al", "Al", "Al", "Al", "Al", "Al", "Al", "Al", "Al", "Al", "Al", "Al", "Al", "Al", "Al", "Al", "Al", "Al", "Al", "Al", "Al", "Al", "Al", "Al", "Al", "Al", "Al"], "positions_angstrom": [[-9.066, 0.017, 13.434], [-7.546, 2.626, 13.447], [-6.033, 5.24, 13.439], [-7.564, -2.616, 13.446], [-6.041, -0.012, 13.458], [-4.528, 2.614, 13.429], [-10.576, -2.612, 13.418], [-6.046, -5.223, 13.443], [-4.531, -2.626, 13.47], [-3.02, -0.014, 13.453], [-9.073, -5.24, 13.427], [-12.086, 0.008, 13.428], [-9.066, -1.74, 11.881], [-7.554, 0.876, 11.89], [-6.044, 3.491, 11.884], [-7.556, -4.359, 11.883], [-6.044, -1.746, 11.895], [-4.534, 0.866, 11.89], [-3.023, 3.49, 11.876], [-10.577, 0.88, 11.882], [-4.532, -4.358, 11.891], [-3.022, -1.747, 11.891], [-1.512, 0.872, 11.881], [-4.533, 6.112, 11.877], [-7.555, -0.871, 11.874], [-6.044, 1.742, 11.874], [-4.534, 4.364, 11.863], [-6.044, -3.487, 11.877], [-4.534, -0.878, 11.882], [-3.023, 1.74, 11.868], [-9.067, -3.488, 11.864], [-9.065, 1.752, 11.871], [-7.556, 4.364, 11.876], [-1.512, -0.872, 11.868], [-7.556, -6.103, 11.865], [-10.577, -0.866, 11.863], [-9.065, 0.004, 10.261], [-7.556, 2.619, 10.264], [-6.046, 5.236, 10.261], [-7.554, -2.615, 10.263], [-6.044, -0.001, 10.265], [-4.535, 2.616, 10.261], [-3.022, 5.237, 10.258], [-6.044, -5.231, 10.262], [-4.534, -2.616, 10.266], [-3.024, -0.002, 10.263], [-1.511, 2.618, 10.259], [-0.0, 0.003, 10.259], [-9.068, -1.745, 8.652], [-7.556, 0.872, 8.652], [-6.045, 3.49, 8.652], [-7.556, -4.363, 8.652], [-6.045, -1.745, 8.652], [-4.534, 0.872, 8.652], [-3.022, 3.49, 8.652], [-10.579, 0.872, 8.652], [-4.534, -4.363, 8.652], [-3.022, -1.745, 8.652], [-1.511, 0.872, 8.652], [-4.534, 6.108, 8.652], [-7.556, -0.872, 8.652], [-6.045, 1.745, 8.652], [-4.534, 4.363, 8.652], [-6.045, -3.49, 8.652], [-4.534, -0.872, 8.652], [-3.022, 1.745, 8.652], [-9.068, -3.49, 8.652], [-9.068, 1.745, 8.652], [-7.556, 4.363, 8.652], [-1.511, -0.872, 8.652], [-7.556, -6.108, 8.652], [-10.579, -0.872, 8.652], [-9.068, -0.0, 6.996], [-7.556, 2.618, 6.996], [-6.045, 5.235, 6.996], [-7.556, -2.618, 6.996], [-6.045, 0.0, 6.996], [-4.534, 2.618, 6.996], [-3.022, 5.235, 6.996], [-6.045, -5.235, 6.996], [-4.534, -2.618, 6.996], [-3.022, 0.0, 6.996], [-1.511, 2.618, 6.996], [0.0, 0.0, 6.996], [-9.068, -1.745, 5.5], [-7.556, 0.872, 5.5], [-6.045, 3.49, 5.5], [-7.556, -4.363, 5.5], [-6.045, -1.745, 5.5], [-4.534, 0.872, 5.5], [-3.022, 3.49, 5.5], [-10.579, 0.872, 5.5], [-4.534, -4.363, 5.5], [-3.022, -1.745, 5.5], [-1.511, 0.872, 5.5], [-4.534, 6.108, 5.5], [-7.556, -0.873, 5.5], [-6.045, 1.745, 5.5], [-4.534, 4.363, 5.5], [-6.045, -3.49, 5.5], [-4.534, -0.873, 5.5], [-3.022, 1.745, 5.5], [-9.068, -3.49, 5.5], [-9.068, 1.745, 5.5], [-7.556, 4.363, 5.5], [-1.511, -0.873, 5.5], [-7.556, -6.108, 5.5], [-10.579, -0.873, 5.5], [-15.131, 1.685, 15.624], [-13.494, -0.871, 15.639], [-13.716, 4.327, 15.6], [-16.606, -0.908, 15.735], [-14.972, -3.465, 15.686], [-16.54, 4.318, 15.586], [-18.233, -3.436, 15.71], [-16.608, -5.997, 15.638], [-18.072, 1.723, 15.626], [-12.135, 1.788, 15.61], [-18.13, -8.687, 15.576], [-19.741, -0.846, 15.646], [-14.77, 2.909, 17.938], [-12.741, 0.71, 17.964], [-10.564, -1.267, 18.104], [-16.691, 0.94, 17.907], [-14.726, -1.156, 17.974], [-12.562, -3.132, 18.065], [-18.459, -1.129, 17.96], [-16.534, -3.167, 17.916], [-14.451, -5.116, 17.937], [-20.295, -3.127, 17.979], [-18.295, -5.248, 17.868], [-16.179, -7.233, 17.937], [-14.714, 0.778, 19.978], [-12.573, -1.186, 19.978], [-14.966, 4.704, 19.978], [-16.603, -1.186, 19.978], [-14.462, -3.149, 19.978], [-16.855, 2.741, 19.978], [-18.492, -3.149, 19.978], [-16.351, -5.112, 19.978], [-18.744, 0.778, 19.978], [-12.825, 2.741, 19.978], [-18.24, -7.075, 19.978], [-20.633, -1.186, 19.978], [-14.84, 2.741, 21.973], [-12.699, 0.778, 21.973], [-10.558, -1.186, 21.973], [-16.729, 0.778, 21.973], [-14.588, -1.186, 21.973], [-12.447, -3.149, 21.973], [-18.618, -1.186, 21.973], [-16.477, -3.149, 21.973], [-14.336, -5.112, 21.973], [-20.507, -3.149, 21.973], [-18.366, -5.112, 21.973], [-16.225, -7.075, 21.973]]}, "structure_relaxed_by_DFT": {"cell_angstrom": [[-4.534, 7.853, 0.0], [-7.556, -7.853, 0.0], [0.0, 0.0, 27.473]], "elements": ["Ti", "Ti", "Ti", "Ti", "Ti", "Ti", "Ti", "Ti", "Ti", "Ti", "Ti", "Ti", "B", "B", "B", "B", "B", "B", "B", "B", "B", "B", "B", "B", "B", "B", "B", "B", "B", "B", "B", "B", "B", "B", "B", "B", "Ti", "Ti", "Ti", "Ti", "Ti", "Ti", "Ti", "Ti", "Ti", "Ti", "Ti", "Ti", "B", "B", "B", "B", "B", "B", "B", "B", "B", "B", "B", "B", "B", "B", "B", "B", "B", "B", "B", "B", "B", "B", "B", "B", "Ti", "Ti", "Ti", "Ti", "Ti", "Ti", "Ti", "Ti", "Ti", "Ti", "Ti", "Ti", "B", "B", "B", "B", "B", "B", "B", "B", "B", "B", "B", "B", "B", "B", "B", "B", "B", "B", "B", "B", "B", "B", "B", "B", "Al", "Al", "Al", "Al", "Al", "Al", "Al", "Al", "Al", "Al", "Al", "Al", "Al", "Al", "Al", "Al", "Al", "Al", "Al", "Al", "Al", "Al", "Al", "Al", "Al", "Al", "Al", "Al", "Al", "Al", "Al", "Al", "Al", "Al", "Al", "Al", "Al", "Al", "Al", "Al", "Al", "Al", "Al", "Al", "Al", "Al", "Al", "Al"], "positions_angstrom": [[-9.066, 0.018, 13.419], [-7.542, 2.62, 13.43], [-6.03, 5.236, 13.427], [-7.568, -2.615, 13.432], [-6.041, -0.015, 13.434], [-4.528, 2.606, 13.41], [-10.579, -2.61, 13.409], [-6.048, -5.226, 13.428], [-4.531, -2.627, 13.455], [-3.022, -0.016, 13.43], [-9.076, -5.242, 13.411], [-12.088, 0.006, 13.413], [-9.067, -1.742, 11.887], [-7.554, 0.873, 11.891], [-6.042, 3.488, 11.888], [-7.557, -4.361, 11.889], [-6.045, -1.749, 11.898], [-4.533, 0.864, 11.889], [-3.022, 3.488, 11.881], [-10.577, 0.878, 11.886], [-4.532, -4.361, 11.896], [-3.021, -1.75, 11.896], [-1.511, 0.869, 11.884], [-4.531, 6.109, 11.883], [-7.555, -0.872, 11.881], [-6.042, 1.741, 11.88], [-4.531, 4.362, 11.872], [-6.045, -3.489, 11.886], [-4.533, -0.88, 11.887], [-3.023, 1.739, 11.874], [-9.068, -3.489, 11.874], [-9.065, 1.75, 11.88], [-7.554, 4.362, 11.886], [-1.51, -0.875, 11.876], [-7.556, -6.105, 11.874], [-10.577, -0.867, 11.872], [-9.065, 0.002, 10.272], [-7.555, 2.618, 10.275], [-6.046, 5.234, 10.273], [-7.554, -2.617, 10.275], [-6.044, -0.003, 10.276], [-4.534, 2.615, 10.272], [-3.022, 5.236, 10.27], [-6.044, -5.232, 10.273], [-4.533, -2.619, 10.277], [-3.023, -0.004, 10.274], [-1.511, 2.617, 10.27], [0.0, 0.001, 10.27], [-9.068, -1.745, 8.652], [-7.556, 0.872, 8.652], [-6.045, 3.49, 8.652], [-7.556, -4.363, 8.652], [-6.045, -1.745, 8.652], [-4.534, 0.872, 8.652], [-3.022, 3.49, 8.652], [-10.579, 0.872, 8.652], [-4.534, -4.363, 8.652], [-3.022, -1.745, 8.652], [-1.511, 0.872, 8.652], [-4.534, 6.108, 8.652], [-7.556, -0.872, 8.652], [-6.045, 1.745, 8.652], [-4.534, 4.363, 8.652], [-6.045, -3.49, 8.652], [-4.534, -0.872, 8.652], [-3.022, 1.745, 8.652], [-9.068, -3.49, 8.652], [-9.068, 1.745, 8.652], [-7.556, 4.363, 8.652], [-1.511, -0.872, 8.652], [-7.556, -6.108, 8.652], [-10.579, -0.872, 8.652], [-9.068, 0.0, 6.996], [-7.556, 2.618, 6.996], [-6.045, 5.235, 6.996], [-7.556, -2.618, 6.996], [-6.045, 0.0, 6.996], [-4.534, 2.618, 6.996], [-3.022, 5.235, 6.996], [-6.045, -5.235, 6.996], [-4.534, -2.618, 6.996], [-3.022, 0.0, 6.996], [-1.511, 2.618, 6.996], [0.0, 0.0, 6.996], [-9.068, -1.745, 5.5], [-7.556, 0.872, 5.5], [-6.045, 3.49, 5.5], [-7.556, -4.363, 5.5], [-6.045, -1.745, 5.5], [-4.534, 0.872, 5.5], [-3.022, 3.49, 5.5], [-10.579, 0.872, 5.5], [-4.534, -4.363, 5.5], [-3.022, -1.745, 5.5], [-1.511, 0.872, 5.5], [-4.534, 6.108, 5.5], [-7.556, -0.873, 5.5], [-6.045, 1.745, 5.5], [-4.534, 4.363, 5.5], [-6.045, -3.49, 5.5], [-4.534, -0.873, 5.5], [-3.022, 1.745, 5.5], [-9.068, -3.49, 5.5], [-9.068, 1.745, 5.5], [-7.556, 4.363, 5.5], [-1.511, -0.873, 5.5], [-7.556, -6.108, 5.5], [-10.579, -0.873, 5.5], [-15.124, 1.646, 15.61], [-13.504, -0.857, 15.615], [-13.712, 4.309, 15.58], [-16.606, -0.914, 15.723], [-14.957, -3.447, 15.668], [-16.528, 4.275, 15.57], [-18.252, -3.407, 15.698], [-16.602, -5.936, 15.628], [-18.066, 1.699, 15.604], [-12.126, 1.8, 15.58], [-18.124, -8.668, 15.563], [-19.729, -0.826, 15.625], [-14.822, 2.919, 17.9], [-12.746, 0.726, 17.917], [-10.57, -1.268, 18.068], [-16.709, 0.903, 17.891], [-14.71, -1.17, 17.941], [-12.578, -3.123, 18.024], [-18.496, -1.155, 17.936], [-16.538, -3.159, 17.851], [-14.468, -5.112, 17.879], [-20.334, -3.135, 17.955], [-18.303, -5.232, 17.809], [-16.201, -7.228, 17.888], [-14.717, 0.778, 19.938], [-12.576, -1.186, 19.938], [-14.969, 4.704, 19.938], [-16.606, -1.186, 19.938], [-14.465, -3.149, 19.938], [-16.858, 2.741, 19.938], [-18.496, -3.149, 19.938], [-16.355, -5.112, 19.938], [-18.747, 0.778, 19.938], [-12.828, 2.741, 19.938], [-18.244, -7.075, 19.938], [-20.636, -1.186, 19.938], [-14.843, 2.741, 21.933], [-12.702, 0.778, 21.933], [-10.561, -1.186, 21.933], [-16.732, 0.778, 21.933], [-14.591, -1.186, 21.933], [-12.45, -3.149, 21.933], [-18.621, -1.186, 21.933], [-16.48, -3.149, 21.933], [-14.34, -5.112, 21.933], [-20.51, -3.149, 21.933], [-18.37, -5.112, 21.933], [-16.229, -7.075, 21.933]]}, "work_of_adhesion_is_capped": "The calculated work to part is larger than the metal's own work of cohesion, so the work of adhesion is the latter. The work to part is the interface's, and a margin of under about 0.1 J/m² doesn't settle which would break first.", "notes_on_the_results": {"warnings": ["The first layer's atoms have moved sideways against one another by 1.0 Å in rms, so that layer has turned or rearranged under the rest of the film, and the results are for that structure. In PET-MAD this placing takes 4.05 J/m² to part, against a median of 4.04 for all 16."]}, "run_times": ["search of a film's placings with PET-MAD (156 atoms): 178 s on 16 vCPUs (AMD EPYC).", "r²SCAN+rVV10 relaxation of a slab, 6 runs (48 to 156 atoms): 34 to 975 s each on 16 vCPUs (AMD EPYC, Intel Xeon)."]}